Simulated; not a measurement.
{"material": "amorphous Sn₆₃Zn₃₂Zr₅ oxide", "family": "amorphous oxide semiconductors", "design": {"base": "Sn", "second": "Zn", "second_percent": 32, "third": "Zr", "third_percent": 5, "fourth": null, "fourth_percent": 0}, "nominal_atomic_percent": {"O": 62.69, "Sn": 23.51, "Zn": 11.94, "Zr": 1.87}, "method": "One cell of this glass, which learned potentials quenched from the melt and DFT then relaxed. One cell's values scatter about the glass's. Springs kept the hot anions from pairing. So fast a quench leaves more disorder than a real glass has, and the composition may really crystallise or unmix. VASP then calculated the cells in r²SCAN+rVV10 at one k-point, without spin. A cell counts as relaxed if no force is over 0.15 eV/Å. A learned potential proposes how the ions follow a strain or a field, and directions in which it slides are pinned. That can leave one cell's modulus a fifth too high. The moduli are Voigt's averages, an upper bound. Neighbours are counted within 1.32 times the cation's usual distance to its three nearest anions, and their means are over the cations. The mean bond length averages each kind of bond's median. The formation energy is from the elements' crystals and molecules, whose runs had their own cutoff and k-meshes, with no correction. The electrons' responses are plain r²SCAN's. ε∞ is from our DFT code, by perturbation theory on a 3×3×3 mesh, with the cells as VASP had relaxed them. The ions' part of κ is VASP's, with Born charges from a finite field at one k-point. The spectrum is VASP's, of independent electrons on a 3×3×3 mesh, with the empty bands raised by HSE06's shift. Tauc's line is fitted where α is 30,000 to 200,000 per cm, and no gap is given where it ends well below the cells' lowest transitions. The index is at 633 nm, from our DFT code's ε∞, with that spectrum's dispersion.", "check_against_measurements": {"summary": "Against measurements on dense films and bulk glasses of oxides and oxynitrides, this method's mean error, and its root-mean-square error in a change, were: density 1% low and 5% (45 cases); Young's modulus 18% low and 21% (29 cases); index 1% high and 3% (34 cases); dielectric constant κ 3% low and 37% (76 cases); Tauc gap 13% low and 23% (31 cases, and 1 with no value). Over amorphous materials of all sorts, they were 1% high and 2% for 50 bond lengths, and 1% high and 13% for 53 coordination numbers. No formation energy or thermal conductivity was compared. Those cases had ε∞ from VASP's finite field at one k-point, so the index and κ with our DFT code's ε∞ haven't been compared with measurements.", "properties": {"density": {"bar": "met", "least_change_taken_as_resolved": "12%"}, "Young's modulus": {"bar": "missed, with an error in a change of 21% (23% among films), against a bar of 11% and 64% for predicting no change", "least_change_taken_as_resolved": "26%"}, "refractive index": {"bar": "missed, with an error in a change of 4.1% among films, against a bar of 3.5% and 19% for predicting no change", "least_change_taken_as_resolved": "7%"}, "dielectric constant κ": {"bar": "missed, with an error in a change of 37% (45% among films), against a bar of 15% and 90% for predicting no change", "least_change_taken_as_resolved": "57%"}, "mean bond length": {"bar": "missed, with an error in a change of 2.7% among films, against a bar of 2% and 22% for predicting no change", "least_change_taken_as_resolved": "4%"}, "mean coordination number": {"bar": "missed, with an error in a change of 13% (15% among films), against a bar of 10% and 69% for predicting no change", "least_change_taken_as_resolved": "17%"}}}, "atoms_in_the_cell": {"O": 62, "Sn": 23, "Zn": 12, "Zr": 2}, "density_g_per_cm3": 6.232, "youngs_modulus_gpa": 110.649, "mean_coordination": 5.432, "mean_bond_length_angstrom": 2.051, "formation_energy_ev_per_atom": -1.821, "static_dielectric_constant": 15.207, "refractive_index": 2.108, "bulk_modulus_gpa": 113.086, "shear_modulus_gpa": 41.382, "electronic_dielectric_constant": 4.246, "hse06_gap_between_levels_at_gamma_ev": 2.318, "failures": [], "structure_from_the_learned_potential": {"cubic_cell_side_angstrom": 10.791, "positions_angstrom": {"O": [[10.372, 9.692, 1.338], [1.351, 8.421, 10.694], [9.378, 5.683, 4.34], [5.851, 0.799, 5.072], [3.766, 10.237, 0.042], [4.361, 0.936, 1.973], [6.051, 10.021, 9.517], [1.951, 8.395, 2.685], [0.526, 2.145, 0.838], [8.71, 8.018, 6.378], [6.998, 7.511, 8.541], [5.021, 9.086, 6.998], [4.26, 4.756, 9.524], [1.425, 0.393, 9.933], [2.851, 0.518, 5.35], [0.701, 5.975, 2.518], [7.321, 6.148, 2.741], [2.756, 3.088, 1.832], [0.099, 3.215, 9.022], [1.211, 1.671, 7.063], [6.513, 6.298, 0.01], [6.643, 2.721, 3.115], [5.016, 8.443, 1.648], [9.5, 8.452, 9.372], [2.569, 6.847, 5.278], [1.605, 0.498, 2.608], [8.839, 10.683, 4.716], [9.172, 8.295, 3.455], [5.041, 4.349, 1.483], [7.94, 10.636, 7.423], [3.774, 3.235, 4.471], [7.011, 6.018, 5.848], [6.807, 10.603, 2.753], [1.31, 6.239, 7.859], [3.355, 6.303, 1.371], [6.763, 4.849, 8.289], [9.719, 4.955, 7.041], [6.597, 1.258, 0.263], [7.553, 9.114, 0.812], [2.454, 8.893, 7.982], [8.944, 1.176, 2.533], [3.57, 0.521, 7.981], [4.502, 6.376, 3.722], [4.088, 7.66, 9.667], [8.613, 3.941, 0.841], [6.363, 8.401, 4.808], [1.287, 4.355, 5.539], [3.846, 9.125, 4.392], [9.174, 0.483, 10.148], [0.722, 9.686, 5.468], [5.937, 1.903, 7.962], [8.188, 2.691, 9.088], [9.015, 5.852, 9.336], [10.756, 10.195, 7.911], [9.857, 3.605, 3.152], [3.11, 2.572, 10.108], [0.435, 2.138, 4.614], [4.4, 6.313, 7.078], [1.48, 5.423, 10.366], [3.218, 3.526, 7.154], [8.349, 2.789, 5.656], [9.485, 6.789, 0.987]], "Sn": [[7.921, 7.148, 4.468], [10.672, 9.89, 10.063], [8.183, 6.196, 7.425], [0.05, 1.894, 2.692], [2.076, 9.939, 3.99], [5.492, 6.381, 1.882], [1.795, 10.536, 7.089], [2.627, 5.376, 6.666], [2.45, 6.491, 3.268], [9.571, 9.864, 6.366], [4.165, 9.562, 8.86], [9.33, 5.314, 2.274], [5.371, 6.273, 8.949], [7.582, 1.418, 4.343], [8.157, 7.563, 10.464], [2.268, 2.491, 5.534], [5.736, 10.285, 0.913], [4.629, 2.8, 2.765], [3.084, 4.472, 0.366], [4.623, 7.598, 5.488], [8.686, 9.858, 2.375], [0.064, 5.119, 8.949], [7.387, 0.813, 9.19]], "Zn": [[0.308, 7.798, 1.533], [4.944, 0.717, 6.663], [9.832, 2.305, 10.322], [7.606, 2.393, 1.441], [3.156, 8.402, 0.859], [4.452, 2.962, 8.633], [2.044, 7.369, 9.262], [1.642, 2.126, 8.862], [7.377, 3.128, 7.318], [6.908, 9.034, 7.241], [7.683, 4.387, 10.015], [5.49, 9.996, 4.004]], "Zr": [[10.056, 3.972, 5.226], [2.528, 1.15, 0.741]]}}, "structure_relaxed_by_dft": {"cubic_cell_side_angstrom": 10.771, "positions_angstrom": {"O": [[10.358, 9.679, 1.336], [1.348, 8.406, 10.67], [9.359, 5.678, 4.337], [5.848, 0.81, 5.056], [3.768, 10.22, 0.043], [4.35, 0.92, 1.993], [6.054, 9.989, 9.488], [1.944, 8.36, 2.685], [0.534, 2.14, 0.824], [8.697, 8.007, 6.368], [6.977, 7.496, 8.526], [5.021, 9.081, 6.973], [4.234, 4.747, 9.508], [1.436, 0.385, 9.905], [2.861, 0.517, 5.339], [0.696, 5.932, 2.502], [7.311, 6.141, 2.732], [2.745, 3.075, 1.852], [0.108, 3.215, 8.989], [1.192, 1.665, 7.044], [6.496, 6.269, 0.011], [6.634, 2.727, 3.109], [5.013, 8.414, 1.645], [9.47, 8.443, 9.344], [2.562, 6.844, 5.272], [1.593, 0.482, 2.603], [8.85, 10.678, 4.699], [9.169, 8.284, 3.446], [5.034, 4.333, 1.482], [7.942, 10.637, 7.4], [3.773, 3.244, 4.482], [6.973, 6.019, 5.829], [6.799, 10.587, 2.738], [1.298, 6.232, 7.842], [3.344, 6.285, 1.367], [6.734, 4.839, 8.256], [9.699, 4.961, 7.024], [6.565, 1.258, 0.256], [7.539, 9.092, 0.811], [2.467, 8.863, 7.939], [8.93, 1.18, 2.515], [3.559, 0.532, 7.981], [4.494, 6.34, 3.724], [4.077, 7.648, 9.655], [8.608, 3.935, 0.835], [6.35, 8.386, 4.755], [1.294, 4.354, 5.522], [3.838, 9.096, 4.379], [9.148, 0.48, 10.139], [0.722, 9.661, 5.457], [5.923, 1.886, 7.951], [8.167, 2.699, 9.072], [8.985, 5.842, 9.319], [10.742, 10.17, 7.903], [9.841, 3.601, 3.155], [3.111, 2.562, 10.108], [0.443, 2.138, 4.599], [4.393, 6.305, 7.071], [1.458, 5.413, 10.361], [3.201, 3.518, 7.161], [8.329, 2.789, 5.649], [9.466, 6.781, 0.981]], "Sn": [[7.912, 7.142, 4.458], [10.652, 9.873, 10.044], [8.155, 6.188, 7.404], [0.053, 1.896, 2.678], [2.076, 9.911, 3.986], [5.477, 6.361, 1.885], [1.794, 10.52, 7.086], [2.624, 5.372, 6.656], [2.437, 6.456, 3.268], [9.56, 9.849, 6.353], [4.162, 9.546, 8.839], [9.309, 5.307, 2.273], [5.353, 6.258, 8.938], [7.577, 1.424, 4.331], [8.136, 7.545, 10.441], [2.267, 2.485, 5.533], [5.728, 10.257, 0.913], [4.624, 2.795, 2.778], [3.064, 4.454, 0.372], [4.632, 7.577, 5.472], [8.677, 9.845, 2.369], [0.052, 5.117, 8.937], [7.376, 0.818, 9.171]], "Zn": [[0.311, 7.778, 1.527], [4.934, 0.701, 6.642], [9.812, 2.314, 10.299], [7.583, 2.394, 1.425], [3.147, 8.382, 0.862], [4.444, 2.938, 8.63], [2.043, 7.352, 9.244], [1.652, 2.127, 8.844], [7.339, 3.124, 7.293], [6.906, 9.035, 7.257], [7.642, 4.381, 10.004], [5.464, 9.994, 3.985]], "Zr": [[10.04, 3.963, 5.224], [2.53, 1.131, 0.752]]}}, "run_times": ["r²SCAN response to a field in our DFT code, 4 runs (99 to 102 atoms): 28 to 36 s each on one H100."]}